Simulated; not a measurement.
{"formula": "MgFe4Sn6", "space_group": "I-42m", "property": "plasma frequency and Fermi velocity", "method": {"name": "r²SCAN", "program": "The DFT code and BoltzTraP2 26.3.1", "known_error": "In our tests on 28 metals, its plasma frequencies missed the measured ones by 13% in the median and were mostly too high, most of all in the magnets Fe and FeSn, at 1.7 and 2.6 times the measured."}, "notes": ["BoltzTraP2 interpolated the bands from 228 irreducible k-points. The sums over the Fermi surface are at 300 K, without spin–orbit coupling, averaged over magnetic domains. The plasma frequency is Drude's, unscreened. All electrons are taken to have one mean free path λ, which isn't calculated. Correlations that make electrons heavier are left out.", "These are the figures of the magnetic order that is given, and can change much with that order.", "The remaining notes are on the crystal's structure and ground state.", "r²SCAN puts the magnetic metals Cr, Fe and Co too low in energy beside many of their compounds, so one that has been made can seem unstable, most of all where that element is among its competing phases. r²SCAN puts grey tin, the reference for Sn, about 0.1 eV per atom too far below white tin, the metal (against the real difference in Mehl et al., arXiv:2010.07168). So a metal's formation energy can be about 0.1 eV too high for each Sn atom, as our fit to measured intermetallics also finds, with a wide scatter. That changes its energy above the hull only where elemental Sn is a competing phase.", "r²SCAN can give a metal moments that are too large, or that the real one lacks, and can choose the wrong order."], "caution": "The crystal's structure or ground state is in some doubt; see the notes after the results.", "structure": {"cell": {"a": 6.72, "c": 9.66}, "sites": [["Mg", "2a", 0, 0, 0], ["Fe", "8i", 0.1601, 0.1601, 0.4343], ["Sn", "4c", 0, 0.5, 0], ["Sn", "8i", 0.1689, 0.1689, 0.7244]], "relaxed_in": "r²SCAN", "starting_structure": "a calculated one from the Open Quantum Materials Database"}, "values": {"plasma_frequency_eV": 2.0, "rms_fermi_velocity_1e5_m_per_s": 2.73, "resistivity_times_mean_free_path_1e-16_ohm_m2": 35.9, "lowest_plasma_frequency_eV": 1.58, "highest_plasma_frequency_eV": 2.18, "resistivity_times_mean_free_path_along_best_axis_1e-16_ohm_m2": 30.8, "resistivity_times_mean_free_path_along_worst_axis_1e-16_ohm_m2": 53.6}, "ground_state": {"method": "r²SCAN", "program": "dft", "energy_above_hull_meV_per_atom": 172, "magnetic_order": "antiferromagnetic"}, "notes_on_the_results": {"notes": ["The plasma frequency is 2.18 eV in the ab plane and 1.58 along c, with a root mean square of 2.00. On their own k-mesh, these sums have 0.41 states per eV and atom at the Fermi level.", "The resistivity times λ is 30.8 × 10⁻¹⁶ Ω m² in the ab plane and 53.6 along c, with a harmonic mean of 35.9.", "The remaining notes are on the crystal's structure and ground state.", "In its magnetic order, a distortion strains the crystal by up to 0.3% and shifts atoms by up to 0.02 Å, which is averaged out in the structure that is given."]}, "run_times": {"this_property": ["r²SCAN single point with band energies, 5 runs (22 atoms, 216 k-points, spin-polarised): from 66 s (bands at 42 k-points) to 5.0 min (bands at 320 k-points) on 16 vCPUs (AMD EPYC), summing to 15 min.", "BoltzTraP2, band interpolation and Boltzmann transport, 3 runs (22 atoms, 16 bands): from 2 s (42 irreducible k-points) to 3 s (228 irreducible k-points) on 4 vCPUs (Intel Xeon), summing to 8 s.", "Together these used 4.0 vCPU-hours."]}}